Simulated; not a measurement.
{"formula": "KSCN", "space_group": "Pbcm", "property": "elastic stiffness", "method": {"name": "r²SCAN, from the stresses under strains of about 1% with the atoms relaxed, at 0 K", "program": "dft", "known_error": "In our tests of r²SCAN on semiconductors and insulators without moments, the bulk modulus was typically 6% from the measured one (167 crystals), and the shear modulus 4%, mostly too high (57)."}, "notes": ["The constants are the independent ones, in Voigt's notation, with x along a and y in the plane of a and b.", "The first three moduli are a polycrystal's, as Hill's means of Reuss's and Voigt's bounds, and they give the sound speeds and the Debye temperature. The hydrostatic bulk modulus is a single crystal's, in the limit of zero pressure. The minimum conductivity is Cahill's estimate of what vibrations alone would carry in the same solid fully disordered, at high temperature, and isn't the crystal's.", "An elastically stable crystal can still have unstable vibrations.", "The remaining notes are on the crystal's structure and ground state.", "The gap in r²SCAN is typically 20 to 30% too narrow, by our tests."], "values": {"bulk_modulus_GPa": 18.8, "shear_modulus_GPa": 10.7, "young_modulus_GPa": 26.9, "poisson_ratio": 0.26, "elastically_stable": true, "elastic_constants_GPa": {"C11": 35.0, "C12": 20.6, "C13": 8.1, "C22": 39.3, "C23": 9.1, "C33": 26.3, "C44": 9.0, "C55": 7.7, "C66": 19.0}, "density_g_per_cm3": 1.92, "hydrostatic_bulk_modulus_GPa": 18.0, "bulk_modulus_bounds_GPa": [18.0, 19.6], "shear_modulus_bounds_GPa": [10.0, 11.3], "universal_anisotropy_index": 0.74, "bulk_over_shear_modulus": 1.76, "young_moduli_along_x_y_z_GPa": [23.7, 26.4, 23.7], "linear_compressibilities_along_x_y_z_per_TPa": [15.6, 10.4, 29.6], "longitudinal_sound_speed_km_per_s": 4.14, "transverse_sound_speed_km_per_s": 2.36, "mean_sound_speed_km_per_s": 2.62, "debye_temperature_K": 283, "minimum_lattice_thermal_conductivity_W_per_m_K": 0.65}, "measured": ["Measured: density 1.886 g/cm³ (printed as relative density).", "Measured: density 1.91 g/cm³."], "structure": {"cell": {"a": 6.696, "b": 6.665, "c": 7.517}, "sites": [["K", "4c", 0.1967, 0.25, 0], ["C", "4d", 0.2313, 0.7102, 0.25], ["N", "4d", 0.1104, 0.5813, 0.25], ["S", "4d", 0.3975, 0.8887, 0.25]], "relaxed_in": "r²SCAN", "starting_structure": "a calculated one from the Materials Project"}, "ground_state": {"method": "r²SCAN", "program": "dft", "energy_above_hull_meV_per_atom": 34, "magnetic_order": "none"}, "run_times": {"this_property": ["r²SCAN relaxation in a fixed cell for the elastic constants, 7 runs (16 atoms, 54 k-points): from 8 s (4 steps) to 14 s (5 steps) on 16 vCPUs (AMD EPYC), summing to 81 s."]}}